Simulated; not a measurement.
{"material": "amorphous Si₇₅Y₂₅ oxynitride with 40% N", "nominal_atomic_percent": {"N": 24.39, "O": 36.59, "Si": 29.27, "Y": 9.76}, "how_its_cells_were_made": "The learned potential PET-MAD-S 1.6 cooled 6 melts of about 102 atoms (starting temperature 3600 to 4100 K) at 79 to 91 K/ps, with its pressure corrected to DFT's, to 45% of their starting temperature, and then to 300 K in a few ps. VASP, in r²SCAN+rVV10 without spin, then relaxed each glass's atoms and volume at 0 K. Springs kept the hot anions from pairing. So fast a quench leaves more disorder than a real glass has, and the composition may really crystallise or unmix.", "cell": "Number 3 of 6. One cell's values scatter about the glass's.", "atoms_in_the_cell": {"N": 24, "O": 37, "Si": 29, "Y": 10}, "structure": {"method": "A learned potential's quench, last relaxed in r²SCAN+rVV10 by our DFT code.", "cubic_cell_side_angstrom": 11.049, "positions_angstrom": {"N": [[10.35, 0.02, 6.24], [11.02, 7.42, 2.6], [2.12, 0.96, 5.33], [9.77, 8.62, 9.7], [5.91, 10.23, 9.37], [9.08, 8.88, 4.94], [4.62, 0.07, 6.55], [1.57, 6.22, 5.26], [1.75, 1.41, 0.24], [10.22, 2.49, 9.61], [10.53, 2.21, 1.24], [8.97, 6.37, 8.81], [7.96, 8.79, 7.58], [9.09, 6.9, 0.8], [7.33, 1.72, 10.07], [6.16, 0.36, 1.21], [4.97, 0.38, 4.05], [5.46, 7.88, 8.03], [6.16, 8.98, 5.36], [10.87, 4.91, 1.67], [7.51, 11.02, 5.86], [3.4, 0.2, 1.68], [0.67, 0.04, 2.56], [3.81, 2.78, 5.2]], "O": [[8.02, 9.9, 0.28], [7.17, 7.77, 9.98], [8.38, 3.94, 0.81], [0.62, 6.62, 10.8], [1.16, 3.86, 10.44], [10.6, 8.29, 7.1], [4.66, 1.43, 10.47], [8.84, 2.09, 5.05], [5.72, 5.19, 10.37], [7.18, 9.36, 2.67], [3.94, 7.6, 6.02], [6.69, 6.58, 3.53], [3.28, 6.25, 10.93], [7.02, 2.66, 2.97], [2.07, 2.38, 3.0], [0.92, 9.5, 5.22], [4.94, 4.98, 1.69], [9.41, 3.71, 3.29], [8.88, 0.25, 2.28], [2.21, 8.08, 9.21], [1.1, 3.65, 5.13], [6.63, 6.48, 6.12], [3.28, 7.58, 3.55], [0.08, 4.92, 7.19], [5.35, 4.32, 7.22], [2.71, 4.45, 7.1], [10.49, 10.63, 0.28], [1.96, 8.61, 0.65], [4.12, 5.31, 4.99], [1.69, 10.51, 7.6], [8.99, 6.16, 4.58], [8.59, 1.89, 7.56], [9.21, 0.03, 9.13], [4.71, 2.41, 2.08], [7.22, 4.26, 4.84], [5.3, 7.47, 0.93], [3.04, 10.58, 9.95]], "Si": [[4.89, 0.82, 2.32], [10.42, 9.32, 5.8], [9.38, 7.95, 8.12], [4.81, 6.02, 0.44], [7.43, 5.89, 4.8], [10.38, 0.57, 1.69], [3.28, 0.7, 11.01], [3.11, 6.7, 4.92], [1.37, 4.91, 6.3], [6.12, 0.54, 10.35], [8.13, 3.08, 4.04], [1.06, 10.95, 6.17], [9.74, 3.69, 1.62], [3.88, 0.99, 5.39], [2.12, 7.35, 10.67], [9.28, 10.08, 10.37], [10.72, 6.5, 1.15], [8.73, 7.28, 10.31], [1.88, 1.07, 1.98], [6.66, 8.84, 8.82], [5.53, 7.74, 6.36], [8.81, 1.65, 9.18], [2.11, 2.51, 4.61], [4.09, 4.17, 6.29], [5.86, 10.73, 5.44], [8.86, 0.98, 6.24], [0.42, 2.48, 10.8], [7.81, 9.32, 5.93], [7.54, 10.58, 1.68]], "Y": [[10.71, 4.73, 9.25], [3.87, 9.66, 8.19], [5.33, 8.19, 2.84], [1.5, 8.94, 2.77], [10.95, 5.42, 3.84], [5.2, 3.92, 3.47], [6.43, 3.2, 0.58], [1.02, 9.86, 9.68], [8.76, 7.79, 2.93], [6.51, 5.76, 8.47]]}}, "density": {"method": "The volume that VASP's r²SCAN+rVV10 gave after the learned potential's quench.", "known_error": "It was 4% from the measured density (root mean square) in 45 oxide glasses and dense films.", "g_per_cm3": 3.24}, "thermal_conductivity": {"method": "Calculated by the harmonic theory of Allen and Feldman, in r²SCAN+rVV10 without spin, by our plane-wave PAW DFT code. That relaxed the cell's atoms again at its volume, to 0.003 eV/Å, and found its force constants by perturbation theory, at 500 eV and Γ. They were interpolated to 4×4×4 wavevectors, with the long-ranged forces of the Born charges. A mode's diffusivity sums its couplings to the others by the heat flux, and we gave that sum's delta function a Gaussian's standard deviation of 1.5 meV, which is four spacings of the lower half of the modes. The modes have Bose–Einstein statistics, and the structure is frozen at every temperature. Anharmonicity, the long free paths of sound waves, any electrons' heat and a film's interfaces are left out.", "known_error": "It usually reads low, and it failed its check on films. For about 55 bulk oxide glasses at room temperature, it gave a median 0.8 of the measured value, and 0.65 to 1.1 for eight in ten. About a quarter of those were measured as diffusivities, which we multiplied by our own heat capacities. For 19 oxide and nitride films the median was 0.8 too, but that range was 0.5 to 1.6, and it predicted the changes between one laboratory's films no better than assuming none. In–Zn and In–Ga–Zn oxides read 0.45 to 0.75, and no oxide of Hf or Zr could be checked. Other temperatures are nearly unchecked, and the cold values can be much lower still, as Si₃N₄'s was at 100 K.", "at_300_k_w_per_m_k": 0.734, "along_x_y_and_z_at_300_k_w_per_m_k": [0.838, 0.663, 0.7], "by_temperature_w_per_m_k": {"100 K": 0.344, "150 K": 0.49, "200 K": 0.596, "250 K": 0.674, "300 K": 0.734, "400 K": 0.816, "500 K": 0.868, "600 K": 0.901}}, "dielectric_response": {"method": "Perturbation theory in r²SCAN+rVV10 by our DFT code, on a shifted 2×2×2 mesh, with the ions' part from the harmonic modes at Γ. One soft mode can dominate that part in a cell.", "known_error": "These weren't themselves checked against measurements. In 356 oxide cells both constants were a median 2% above those of a method in VASP, whose static constant erred by about 25% against measured oxides. That one was 1.6 to 1.8 times too high for five of nine films with much La or Zr, and only 0.4 to 0.6 of the four highest measured constants, those of Nb₂O₅, SrTa₂O₆, LaLuO₃ and a bismuth borate.", "electronic_dielectric_constant": 3.22, "static_dielectric_constant": 8.24, "mean_born_charges_e": {"N": -2.29, "O": -1.93, "Si": 3.12, "Y": 3.6}}, "run_times": ["r²SCAN+rVV10 relaxation, perturbation theory with a field and Allen–Feldman sums in our DFT code (100 atoms): 486 s on 16 vCPUs (AMD EPYC)."]}